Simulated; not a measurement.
{"formula": "Ba2ScUO6", "space_group": "Fm-3m", "property": "electric field gradients and quadrupole couplings", "method": {"name": "r²SCAN+U (U = 1 eV on uranium)", "program": "dft", "known_error": "In our tests on 74 crystals, none a known magnet or with a U, 83 quadrupole couplings lay typically 10% from the measured ones, but small ones can be far off, and in four salts with nearly degenerate d orbitals Fe's Mössbauer splittings were mostly 1.6 to 3 times too large."}, "notes": ["The gradients are for atoms at rest. Vzz is the tensor's principal value of largest size. A coupling is the size of eQVzz/h, for the isotope's tabulated quadrupole moment Q (Stone, IAEA, INDC(NDS)-0833, 2021).", "Spin–orbit coupling is left out, which can move the gradients at and beside U. In our tests it moved some heavy elements' by next to nothing, and Bi's in Bi₂Se₃ by over half.", "The gradients are those of the magnetic state, whose order, uneven filling of the orbitals or slight distortion can give a site a gradient or an asymmetry that the structure's symmetry forbids. Where it makes a site's atoms differ, the largest is given. An NQR line leaves out the hyperfine field of that order, which would split it.", "The remaining notes are on the crystal's structure and ground state.", "The ground state's moments on uranium are the spins alone, without the orbital moments that spin–orbit coupling brings. The real moments on uranium, and their order, may be quite different, or they may vanish.", "In our tests on UO₂, CeO₂ and CeF₃, the gap in r²SCAN+U was about 1 to 3 eV too narrow (against the measured gaps in Chen and Kaltsoyannis, J. Phys. Chem. C 126, 11426, 2022; Lukens et al., Chemical Science, 2023; and Itoh et al., Journal of Luminescence, 2009).", "With spin–orbit coupling a gap in r²SCAN+U is usually too narrow, so it needn't be nearer the real one than the gap without.", "r²SCAN+U can choose the wrong magnetic order, or give one to a crystal that really has none."], "caution": "The crystal's structure or ground state is in some doubt; see the notes after the results.", "structure": {"cell": {"a": 8.514}, "sites": [["Ba", "8c", 0.25, 0.25, 0.25], ["Sc", "4a", 0, 0, 0], ["U", "4b", 0.5, 0.5, 0.5], ["O", "24e", 0.2478, 0, 0]], "relaxed_in": "r²SCAN+U (U = 1 eV on uranium)", "starting_structure": "a calculated one from the Materials Project"}, "values": {"sites": {"Ba": {"Vzz_1e21_V_per_m2": 0.0}, "Sc": {"Vzz_1e21_V_per_m2": 0.0}, "U": {"Vzz_1e21_V_per_m2": 0.0}, "O": {"Vzz_1e21_V_per_m2": -0.65, "asymmetry": 0.0, "Vzz_axis": "along ⟨100⟩ (along its bonds to Sc and U)", "isotope": "17O", "quadrupole_coupling_size_MHz": 0.4, "highest_NQR_line_MHz": 0.12}}}, "ground_state": {"method": "r²SCAN+U", "program": "dft", "energy_above_hull_meV_per_atom": 0, "magnetic_order": "antiferromagnetic", "kind_of_order_is_decided_in_this_method": false}, "notes_on_the_results": {"notes": ["Among the atoms of O, Vzz lies along 3 different directions.", "By Löwdin's projections, O's p orbital along the axis of Vzz holds 1.61 electrons, and the two across it 1.65 each on average. These counts move charge from anions to cations, so they compare only between sites with like neighbours, and to about 0.03 electron. In our tests an imbalance of under 0.2 electron followed the gradient poorly.", "The remaining notes are on the crystal's structure and ground state.", "One compound that might be among its lowest competing phases, Ba₁₇U₁₁O₄₂ (from the Materials Project, space group P-1, with 70 atoms in its primitive cell), went uncalculated, so the energy above the hull may be too low.", "The magnetic order is undecided, since the lowest states are too close to rank with confidence.", "The gap depends on the order: in r²SCAN+U and on the same k-points, another state, with a net moment of 1.0 μB per formula unit, has a gap that is 0.05 eV narrower.", "The electrons with a U may settle in several states, and this is the lowest that a search found in this cell."]}, "run_times": {"this_property": ["r²SCAN+U single point with electric field gradients (20 atoms, 108 k-points, spin-polarised): 21 s on 16 vCPUs (Intel Xeon).", "r²SCAN+U single point (20 atoms, 108 k-points, spin-polarised): 22 s on 16 vCPUs (Intel Xeon).", "Together these used 11 vCPU-minutes."]}}